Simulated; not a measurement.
{"formula": "NaInI2", "space_group": "R3m", "property": "effective masses", "method": {"name": "r²SCAN+rVV10 without spin–orbit coupling or phonons, as the bare bands' conductivity masses, averaged over each edge's carriers at 300 K", "program": "The DFT code and BoltzTraP2 26.3.1", "known_error": "In our tests against HSE06 with spin–orbit coupling, r²SCAN's mean masses were 8% off for the electrons of 12 semiconductors and 13% off for the holes of nine, which were mostly too light."}, "notes": ["A carrier's mass is the harmonic mean over directions.", "The distance to the next band is the least at one k-point, among the states within 0.1 eV of the edge.", "Spin–orbit coupling on its heavy atoms can change the masses markedly.", "Coordinates of k are in the reciprocal axes of the conventional cell.", "The remaining notes are on the crystal's structure and ground state.", "The gap of a halide in r²SCAN+rVV10 is typically 25 to 35% too narrow, by our tests.", "With spin–orbit coupling a gap in r²SCAN+rVV10 is usually too narrow, so it needn't be nearer the real one than the gap without."], "caution": "The crystal's structure or ground state is in some doubt; see the notes after the results.", "structure": {"cell": {"a": 4.537, "c": 24.735}, "sites": [["Na", "3a", 0, 0, 0], ["In", "3a", 0, 0, 0.1676], ["I", "3a", 0, 0, 0.4079], ["I", "3a", 0, 0, 0.5929]], "relaxed_in": "r²SCAN+rVV10", "starting_structure": "a calculated one from the Alexandria database"}, "values": {"electron_mass_mₑ": 0.85, "electron_masses_by_direction_mₑ": {"in the ab plane": 0.7, "along c": 1.4}, "electron_density_of_states_mass_mₑ": 3.2, "effective_density_of_conduction_states_at_300_K_per_cm3": 1.4e+20, "conduction_bottom_at": "zone-boundary point k = (0.5, 0, 0.5)", "distance_to_the_next_conduction_band_eV": 1.34, "hole_mass_mₑ": 0.8, "hole_masses_by_direction_mₑ": {"in the ab plane": 2.0, "along c": 0.36}, "hole_density_of_states_mass_mₑ": 1.3, "effective_density_of_valence_states_at_300_K_per_cm3": 3.6e+19, "valence_top_at": "zone-boundary point k = (0, 0, 1.5)", "distance_to_the_next_valence_band_eV": 1.09}, "ground_state": {"method": "r²SCAN+rVV10", "program": "dft", "energy_above_hull_meV_per_atom": 57, "magnetic_order": "none"}, "notes_on_the_results": {"notes": ["The remaining notes are on the crystal's structure and ground state.", "Another structure of this formula, one from Alexandria in space group R-3m, lies 12 meV per atom below the crystal."]}, "run_times": {"this_property": ["r²SCAN+rVV10 single point with band energies, 2 runs (4 atoms, 64 k-points): 14 s (bands at 48 k-points) and 18 s (bands at 257 k-points) on 4 vCPUs (Intel Xeon).", "r²SCAN+rVV10 single point with band energies, 3 runs (4 atoms, 64 k-points): from 6 s (bands at 273 k-points) to 14 s (bands at 320 k-points) on 16 vCPUs (Intel Xeon), summing to 31 s.", "BoltzTraP2, band interpolation and Boltzmann transport (4 atoms, 2 bands, 538 irreducible k-points): 6 s on 4 vCPUs (AMD EPYC).", "Together these used 11 vCPU-minutes."]}}